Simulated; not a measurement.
{"series": "F at the interfaces of Ru (hcp)", "what_changes": "the other material or the faces that meet", "about": "These values are gathered from the members' own records, and the series may have further members that aren't given here. A pair of members is compared in the methods that have both. The methods disagree on it if two put it in opposite orders, each by more than any stated margin, and it's otherwise too close to tell if one is within that margin. Signs are counted likewise. A percentage is null where the mean size is within the margin. Agreement between methods doesn't show that they're right.", "quantities": [{"quantity": "segregation energy, in eV: the guest's lowest form at the interface less its lowest in the bulk, so negative where it's bound", "methods_and_checks": [{"for": ["coincidence interface of Ru(0001) with two sheets of graphene"], "about": "r²SCAN+rVV10 relaxations, from a learned potential's search, with the other methods as single points on those structures, scaled to their own lattices. They're at 0 K, with one guest in a small periodic cell. In our tests on 6 cases at interfaces, twice the area moved the lowest segregation energy by 0.04 eV on average (8% of the mean size, and at most 0.11 eV), and the change in the work of separation by 0.07 eV on average (8% of the mean size, and at most 0.18 eV). Harder searches on other potentials found a form over 0.05 eV lower, in the bulk or at the interface, in none of 20 random cases, and on the faces in 4 of 20. None of those tests had a compound wire or SiO2. Too few measurements could be compared to pass or fail our segregation energies at interfaces. Against the only one, a loosely measured enthalpy at Al's interface with Al₂O₃, r²SCAN bound the guest too weakly, by 57% of the measured size."}, {"for": ["coincidence interface of Ru(0001) with TiN(001)", "coincidence interface of Ru(0001) with N-terminated TiN(111)", "coincidence interface of Ru(0001) with β-Si3N4(0001)", "coincidence interface of Ru(0001) with Si-terminated 3C-SiC(111)", "coincidence interface of Ru(0001) with O-terminated α-quartz SiO2(0001)", "coincidence interface of Ru(0001) with Ti(0001)", "coincidence interface of Ru(0001) with Ti-terminated TiN(111)", "coincidence interface of Ru(0001) with bcc Ta(110)"], "about": "r²SCAN relaxations, from a learned potential's search, with the other methods as single points on those structures, scaled to their own lattices. They're at 0 K, with one guest in a small periodic cell. In our tests on 6 cases at interfaces, twice the area moved the lowest segregation energy by 0.04 eV on average (8% of the mean size, and at most 0.11 eV), and the change in the work of separation by 0.07 eV on average (8% of the mean size, and at most 0.18 eV). Harder searches on other potentials found a form over 0.05 eV lower, in the bulk or at the interface, in none of 20 random cases, and on the faces in 4 of 20. None of those tests had a compound wire or SiO2. Too few measurements could be compared to pass or fail our segregation energies at interfaces. Against the only one, a loosely measured enthalpy at Al's interface with Al₂O₃, r²SCAN bound the guest too weakly, by 57% of the measured size."}], "members": [{"member": "coincidence interface of Ru(0001) with two sheets of graphene", "note": "In RPBE+D4, at the interface, the program questioned a state or an energy (dispersion_reference_change).", "r²SCAN+rVV10": -3.42, "rev-vdW-DF2": -3.26, "RPBE+D4": -3.31}, {"member": "coincidence interface of Ru(0001) with TiN(001)", "r²SCAN": -3.63, "PBEsol": -3.58, "RPBE": -3.46}, {"member": "coincidence interface of Ru(0001) with N-terminated TiN(111)", "r²SCAN": -2.37, "PBEsol": -2.3, "RPBE": -2.27}, {"member": "coincidence interface of Ru(0001) with β-Si3N4(0001)", "note": "In PBEsol, at the interface, there's no value. Another form or spin state lies over 0.05 eV below r²SCAN's lowest there, in that method.", "r²SCAN": -4.28, "RPBE": -4.03}, {"member": "coincidence interface of Ru(0001) with Si-terminated 3C-SiC(111)", "r²SCAN": -3.04, "PBEsol": -2.83, "RPBE": -2.9}, {"member": "coincidence interface of Ru(0001) with O-terminated α-quartz SiO2(0001)", "note": "A form at the interface that relaxed about 0.8 eV lower isn't counted, since in it the materials mixed. A form that counts at the interface moves three or more of the host's atoms by over 0.6 Å in this narrow cell, so its energy may depend on the coverage. ", "r²SCAN": -4.03, "PBEsol": -4.22, "RPBE": -3.79}, {"member": "coincidence interface of Ru(0001) with Ti(0001)", "note": "Some forms at the interface were set aside, since their host stayed below the clean cell's energy without the guest. So that cell isn't its own lowest form. A form at the interface that relaxed about 0.4 eV lower isn't counted, since in it the guest had moved into a grain.", "r²SCAN": -5.47, "PBEsol": -5.62, "RPBE": -5.09}, {"member": "coincidence interface of Ru(0001) with Ti-terminated TiN(111)", "r²SCAN": -3.58, "PBEsol": -3.62, "RPBE": -3.23}, {"member": "coincidence interface of Ru(0001) with bcc Ta(110)", "r²SCAN": -3.39, "PBEsol": -3.47, "RPBE": -3.03}], "agreement": {"margin": 0.05, "all methods": {"on_each_member's_sign": {"agree": 9, "disagree": 0}, "on_each_pair's_order": {"agree": 27, "disagree": 0, "too_close_to_tell": 1}}, "RPBE against r²SCAN": {"on_each_member's_sign": {"agree": 8, "disagree": 0}, "on_each_pair's_order": {"agree": 27, "disagree": 0, "too_close_to_tell": 1}, "mean_difference": 0.249, "mean_absolute_difference_as_percent_of_the_mean_size": 6.7, "mean_absolute_difference_in_changes_between_members_as_percent_of_their_mean_size": 12.1}, "PBEsol against r²SCAN": {"on_each_member's_sign": {"agree": 7, "disagree": 0}, "on_each_pair's_order": {"agree": 20, "disagree": 0, "too_close_to_tell": 1}, "mean_difference": -0.0186, "mean_absolute_difference_as_percent_of_the_mean_size": 3.1, "mean_absolute_difference_in_changes_between_members_as_percent_of_their_mean_size": 15.4}}}, {"quantity": "change in the ideal work of separation, in eV for each guest, when the interface is parted into two free faces, with the guest on the face of the wire", "methods_and_checks": [{"for": ["coincidence interface of Ru(0001) with two sheets of graphene"], "about": "r²SCAN+rVV10 relaxations, from a learned potential's search, with the other methods as single points on those structures, scaled to their own lattices. They're at 0 K, with one guest in a small periodic cell. In our tests on 6 cases at interfaces, twice the area moved the lowest segregation energy by 0.04 eV on average (8% of the mean size, and at most 0.11 eV), and the change in the work of separation by 0.07 eV on average (8% of the mean size, and at most 0.18 eV). Harder searches on other potentials found a form over 0.05 eV lower, in the bulk or at the interface, in none of 20 random cases, and on the faces in 4 of 20. None of those tests had a compound wire or SiO2. This sort missed its lab check, of the sign of a guest's effect on adhesion. With the guest in the lowest form that counted on either face, r²SCAN (in some cases r²SCAN+rVV10) had the right sign in 12 of 13 cases where it lowers a measured adhesion, and in 6 of 11 where it raises one (3 of 11 before we found values on oxides' faces unsound, and stopped counting them). With the guest kept on the wire's face those were 9 of 13 and 9 of 11. Most of the measurements are loose, and a bare face can be far more reactive than a real one."}, {"for": ["coincidence interface of Ru(0001) with TiN(001)", "coincidence interface of Ru(0001) with N-terminated TiN(111)", "coincidence interface of Ru(0001) with β-Si3N4(0001)", "coincidence interface of Ru(0001) with Si-terminated 3C-SiC(111)", "coincidence interface of Ru(0001) with O-terminated α-quartz SiO2(0001)", "coincidence interface of Ru(0001) with Ti(0001)", "coincidence interface of Ru(0001) with Ti-terminated TiN(111)"], "about": "r²SCAN relaxations, from a learned potential's search, with the other methods as single points on those structures, scaled to their own lattices. They're at 0 K, with one guest in a small periodic cell. In our tests on 6 cases at interfaces, twice the area moved the lowest segregation energy by 0.04 eV on average (8% of the mean size, and at most 0.11 eV), and the change in the work of separation by 0.07 eV on average (8% of the mean size, and at most 0.18 eV). Harder searches on other potentials found a form over 0.05 eV lower, in the bulk or at the interface, in none of 20 random cases, and on the faces in 4 of 20. None of those tests had a compound wire or SiO2. This sort missed its lab check, of the sign of a guest's effect on adhesion. With the guest in the lowest form that counted on either face, r²SCAN (in some cases r²SCAN+rVV10) had the right sign in 12 of 13 cases where it lowers a measured adhesion, and in 6 of 11 where it raises one (3 of 11 before we found values on oxides' faces unsound, and stopped counting them). With the guest kept on the wire's face those were 9 of 13 and 9 of 11. Most of the measurements are loose, and a bare face can be far more reactive than a real one."}], "members": [{"member": "coincidence interface of Ru(0001) with two sheets of graphene", "note": "In RPBE+D4, at the interface, the program questioned a state or an energy (dispersion_reference_change).", "r²SCAN+rVV10": -1.75, "rev-vdW-DF2": -1.72, "RPBE+D4": -2.12}, {"member": "coincidence interface of Ru(0001) with TiN(001)", "r²SCAN": -1.42, "PBEsol": -1.7, "RPBE": -1.5}, {"member": "coincidence interface of Ru(0001) with N-terminated TiN(111)", "r²SCAN": -2.65, "PBEsol": -2.95, "RPBE": -2.66}, {"member": "coincidence interface of Ru(0001) with β-Si3N4(0001)", "note": "In PBEsol, at the interface, there's no value. Another form or spin state lies over 0.05 eV below r²SCAN's lowest there, in that method. So its faces are metastable, and the value of a guest that disturbs them is unsure by up to about 0.7 eV. The bare Si3N4 is rough and soft. ", "r²SCAN": -0.75, "RPBE": -0.92}, {"member": "coincidence interface of Ru(0001) with Si-terminated 3C-SiC(111)", "note": "In r²SCAN, PBEsol and RPBE, on the faces, the cell without the guest is magnetic, and the guest can change its moments. ", "r²SCAN": -2.0, "PBEsol": -2.44, "RPBE": -2.05}, {"member": "coincidence interface of Ru(0001) with O-terminated α-quartz SiO2(0001)", "note": "A form at the interface that relaxed about 0.8 eV lower isn't counted, since in it the materials mixed. A form that counts at the interface moves three or more of the host's atoms by over 0.6 Å in this narrow cell, so its energy may depend on the coverage. So its faces are metastable, and the value of a guest that disturbs them is unsure by up to about 3.3 eV. The bare oxygen-rich face is far more reactive than a real one, and the lowest way of pairing its oxygens wasn't searched for.", "r²SCAN": -1.01, "PBEsol": -1.05, "RPBE": -1.17}, {"member": "coincidence interface of Ru(0001) with Ti(0001)", "note": "Some forms at the interface were set aside, since their host stayed below the clean cell's energy without the guest. So that cell isn't its own lowest form. A form at the interface that relaxed about 0.4 eV lower isn't counted, since in it the guest had moved into a grain. In r²SCAN, PBEsol and RPBE, on the faces, the cell without the guest is magnetic, and the guest can change its moments. The clean Ru parts more easily within itself, so this isn't where the joint would break, and its own atoms may also gain by staying on the other face.", "r²SCAN": 0.4, "PBEsol": 0.32, "RPBE": 0.11}, {"member": "coincidence interface of Ru(0001) with Ti-terminated TiN(111)", "note": "In r²SCAN, PBEsol and RPBE, on the faces, the cell without the guest is magnetic, and the guest can change its moments. The clean Ru parts more easily within itself, so this isn't where the joint would break, and its own atoms may also gain by staying on the other face.", "r²SCAN": -1.48, "PBEsol": -1.67, "RPBE": -1.74}], "agreement": {"margin": 0.05, "all methods": {"on_each_member's_sign": {"agree": 8, "disagree": 0}, "on_each_pair's_order": {"agree": 20, "disagree": 0, "too_close_to_tell": 1}}, "RPBE against r²SCAN": {"on_each_member's_sign": {"agree": 7, "disagree": 0}, "on_each_pair's_order": {"agree": 21, "disagree": 0}, "mean_difference": -0.146, "mean_absolute_difference_as_percent_of_the_mean_size": 10.5, "mean_absolute_difference_in_changes_between_members_as_percent_of_their_mean_size": 11.1}, "PBEsol against r²SCAN": {"on_each_member's_sign": {"agree": 6, "disagree": 0}, "on_each_pair's_order": {"agree": 14, "disagree": 0, "too_close_to_tell": 1}, "mean_difference": -0.222, "mean_absolute_difference_as_percent_of_the_mean_size": 14.8, "mean_absolute_difference_in_changes_between_members_as_percent_of_their_mean_size": 15.0}}}, {"quantity": "change in the ideal work of separation, in eV for each guest, when the interface is parted into two free faces, with the guest on the face of the other material", "methods_and_checks": [{"for": ["coincidence interface of Ru(0001) with two sheets of graphene"], "about": "r²SCAN+rVV10 relaxations, from a learned potential's search, with the other methods as single points on those structures, scaled to their own lattices. They're at 0 K, with one guest in a small periodic cell. In our tests on 6 cases at interfaces, twice the area moved the lowest segregation energy by 0.04 eV on average (8% of the mean size, and at most 0.11 eV), and the change in the work of separation by 0.07 eV on average (8% of the mean size, and at most 0.18 eV). Harder searches on other potentials found a form over 0.05 eV lower, in the bulk or at the interface, in none of 20 random cases, and on the faces in 4 of 20. None of those tests had a compound wire or SiO2. This sort missed its lab check, of the sign of a guest's effect on adhesion. With the guest in the lowest form that counted on either face, r²SCAN (in some cases r²SCAN+rVV10) had the right sign in 12 of 13 cases where it lowers a measured adhesion, and in 6 of 11 where it raises one (3 of 11 before we found values on oxides' faces unsound, and stopped counting them). With the guest kept on the wire's face those were 9 of 13 and 9 of 11. Most of the measurements are loose, and a bare face can be far more reactive than a real one."}, {"for": ["coincidence interface of Ru(0001) with TiN(001)", "coincidence interface of Ru(0001) with N-terminated TiN(111)", "coincidence interface of Ru(0001) with β-Si3N4(0001)", "coincidence interface of Ru(0001) with Si-terminated 3C-SiC(111)", "coincidence interface of Ru(0001) with Ti(0001)", "coincidence interface of Ru(0001) with Ti-terminated TiN(111)"], "about": "r²SCAN relaxations, from a learned potential's search, with the other methods as single points on those structures, scaled to their own lattices. They're at 0 K, with one guest in a small periodic cell. In our tests on 6 cases at interfaces, twice the area moved the lowest segregation energy by 0.04 eV on average (8% of the mean size, and at most 0.11 eV), and the change in the work of separation by 0.07 eV on average (8% of the mean size, and at most 0.18 eV). Harder searches on other potentials found a form over 0.05 eV lower, in the bulk or at the interface, in none of 20 random cases, and on the faces in 4 of 20. None of those tests had a compound wire or SiO2. This sort missed its lab check, of the sign of a guest's effect on adhesion. With the guest in the lowest form that counted on either face, r²SCAN (in some cases r²SCAN+rVV10) had the right sign in 12 of 13 cases where it lowers a measured adhesion, and in 6 of 11 where it raises one (3 of 11 before we found values on oxides' faces unsound, and stopped counting them). With the guest kept on the wire's face those were 9 of 13 and 9 of 11. Most of the measurements are loose, and a bare face can be far more reactive than a real one."}], "members": [{"member": "coincidence interface of Ru(0001) with two sheets of graphene", "note": "In RPBE+D4, at the interface, the program questioned a state or an energy (dispersion_reference_change).", "r²SCAN+rVV10": 0.81, "rev-vdW-DF2": 0.6, "RPBE+D4": 0.26}, {"member": "coincidence interface of Ru(0001) with TiN(001)", "r²SCAN": -2.69, "PBEsol": -2.76, "RPBE": -2.78}, {"member": "coincidence interface of Ru(0001) with N-terminated TiN(111)", "r²SCAN": -3.41, "PBEsol": -3.3, "RPBE": -3.63}, {"member": "coincidence interface of Ru(0001) with β-Si3N4(0001)", "note": "In PBEsol, at the interface, there's no value. Another form or spin state lies over 0.05 eV below r²SCAN's lowest there, in that method. So its faces are metastable, and the value of a guest that disturbs them is unsure by up to about 0.7 eV. The bare Si3N4 is rough and soft. ", "r²SCAN": -2.25, "RPBE": -2.43}, {"member": "coincidence interface of Ru(0001) with Si-terminated 3C-SiC(111)", "note": "In r²SCAN, PBEsol and RPBE, on the faces, the cell without the guest is magnetic, and the guest can change its moments. ", "r²SCAN": -4.44, "PBEsol": -4.85, "RPBE": -4.5}, {"member": "coincidence interface of Ru(0001) with Ti(0001)", "note": "Some forms at the interface were set aside, since their host stayed below the clean cell's energy without the guest. So that cell isn't its own lowest form. A form at the interface that relaxed about 0.4 eV lower isn't counted, since in it the guest had moved into a grain. In r²SCAN, PBEsol and RPBE, on the faces, the cell without the guest is magnetic, and the guest can change its moments. The clean Ru parts more easily within itself, so this isn't where the joint would break, and its own atoms may also gain by staying on the other face.", "r²SCAN": -2.08, "PBEsol": -2.2, "RPBE": -2.28}, {"member": "coincidence interface of Ru(0001) with Ti-terminated TiN(111)", "note": "In r²SCAN, PBEsol and RPBE, on the faces, the cell without the guest is magnetic, and the guest can change its moments. The clean Ru parts more easily within itself, so this isn't where the joint would break, and its own atoms may also gain by staying on the other face.", "r²SCAN": -3.72, "PBEsol": -3.86, "RPBE": -3.89}], "agreement": {"margin": 0.05, "all methods": {"on_each_member's_sign": {"agree": 7, "disagree": 0}, "on_each_pair's_order": {"agree": 15, "disagree": 0}}, "RPBE against r²SCAN": {"on_each_member's_sign": {"agree": 6, "disagree": 0}, "on_each_pair's_order": {"agree": 15, "disagree": 0}, "mean_difference": -0.153, "mean_absolute_difference_as_percent_of_the_mean_size": 4.9, "mean_absolute_difference_in_changes_between_members_as_percent_of_their_mean_size": 6.7}, "PBEsol against r²SCAN": {"on_each_member's_sign": {"agree": 5, "disagree": 0}, "on_each_pair's_order": {"agree": 10, "disagree": 0}, "mean_difference": -0.126, "mean_absolute_difference_as_percent_of_the_mean_size": 5.2, "mean_absolute_difference_in_changes_between_members_as_percent_of_their_mean_size": 19.3}}}]}